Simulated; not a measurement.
{"formula": "RbNaPtS2", "space_group": "Cmc2_1", "property": "band gap", "method": {"name": "HSE06, without phonons or spin–orbit coupling, but for the values that name the coupling", "program": "dft", "known_error": "In our tests on nine compounds of Pd, Pt or Ir without moments, none an oxide, fluoride or chloride, HSE06 missed the measured gap by 0.3 eV on average, either way."}, "notes": ["HSE06's band edges were sought on its k-mesh, at points where the ground state's bands lie at or near their edges, and where its own levels pointed to a narrower gap. So a place that symmetry doesn't fix is usually taken from those bands, and is only rough.", "The change that spin–orbit coupling makes to the gap is from HSE06 made self-consistent with it.", "Coordinates of k are in the reciprocal axes of the conventional cell."], "values": {"band_gap_eV": 2.31, "gap_type": "indirect", "valence_top_at": "near k = (0.48, 0, 0)", "conduction_bottom_at": "near k = (0.26, 0.47, 0)", "least_direct_gap_eV": 2.93, "least_direct_gap_at": "Γ", "band_gap_with_spin_orbit_eV": 2.28, "least_direct_gap_with_spin_orbit_eV": 2.86}, "structure": {"cell": {"a": 3.626, "b": 11.325, "c": 11.67}, "sites": [["Rb", "4a", 0, 0.1684, 0], ["Na", "4a", 0, 0.4308, 0.2148], ["Pt", "4a", 0, 0.137, 0.3271], ["S", "4a", 0, 0.2761, 0.7262], ["S", "4a", 0, 0.4467, 0.9296]], "relaxed_in": "r²SCAN", "starting_structure": "a calculated one, made by putting other elements into a structure from the Materials Project or the Crystallography Open Database and relaxing it with the learned potential PET-OMat"}, "ground_state": {"method": "r²SCAN", "program": "dft", "energy_above_hull_meV_per_atom": 32, "band_gap_eV": 1.48, "band_gap_with_spin_orbit_eV": 1.45, "magnetic_order": "none"}, "run_times": {"this_property": ["HSE06 single point with band energies, 2 runs (10 atoms): 16 s (20 k-points, bands at 2 k-points) and 19 s (96 k-points, bands at 5 k-points) on 16 vCPUs.", "HSE06+SOC single point with band energies (10 atoms, 20 k-points, bands at 2 k-points): 41 s on 16 vCPUs (AMD EPYC).", "Together these used 20 vCPU-minutes."]}}